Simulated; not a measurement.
{"formula": "NaGd2F7", "space_group": "R-3m", "property": "orbital make-up of the electronic states", "method": {"name": "r²SCAN, with Löwdin's projections of the states", "program": "our DFT code", "known_error": "In our tests on 61 crystals, our DFT code and VASP agreed within 0.05 eV on a centre and 1 point on a share nine times in ten, but another choice of orbitals often changes a share by 10 to 60% of itself, and typically moves a centre by 0.1 eV, or by 0.3 for an early metal's d and 0.7 for a metal's p."}, "notes": ["Our DFT code projects the states on free atoms' orbitals, made orthogonal by Löwdin's method, and our own script averages over energy, so counts and shares are approximate.", "A shell's centre is the mean energy of the middle 80% of its filled states, over all its element's atoms, and its marks are the means around their 10% and 90% points. Its count includes its share of the bonds, so a formally empty shell has one too.", "What a shell has below the lowest energy that is counted, as in the 2s bands of N, O and F, is left out, so its count can be short.", "r²SCAN puts Gd's filled 4f states about 3 eV too high, and its empty ones too low.", "Energies are from the valence-band top, and states are counted down to −12 eV. A shell may have gaps between its marks, so its centre is a mean and needn't be a level. Weight in a distant band can pull a mark far out, and the centre too.", "The shares of the highest filled and the lowest empty state are means over any states that are degenerate with them. Those within 0.3 eV can differ, since a flatter band nearby can outweigh that state.", "The rest of the states lies in shells that aren't named, such as most elements' outer s, or in no orbital, as between the atoms. Most metals' empty p shells aren't projected on, so their neighbours' counts and shares take in part of that weight.", "The d shell of Gd is wide enough to take in part of the neighbours' states, so its weight in the filled states can be too high.", "These states are calculated without spin–orbit coupling, which would split Gd 4f.", "The remaining notes are on the crystal's structure and ground state.", "The gap of a halide in r²SCAN is typically 25 to 35% too narrow, by our tests.", "r²SCAN can choose the wrong magnetic order, or give one to a crystal that really has none."], "caution": "The crystal's structure or ground state is in some doubt; see the notes after the results.", "values": {"filled_shells": {"Gd 5d": {"electrons_per_atom": 0.9, "centre_eV": -2.7, "lower_mark_eV": -3.7, "upper_mark_eV": -1.0}, "Gd 4f": {"electrons_per_atom": 7.1, "centre_eV": -1.06, "lower_mark_eV": -1.8, "upper_mark_eV": -0.5}, "F 2p": {"electrons_per_atom": 5.6, "centre_eV": -1.8, "lower_mark_eV": -3.3, "upper_mark_eV": -0.5}}, "shares_within_0.3_eV_of_the_valence_band_top_percent": {"F 2p": 67, "Gd 4f": 31, "Gd 5d": 1, "the rest": 2}, "shares_within_0.3_eV_of_the_conduction_band_bottom_percent": {"Gd 4f": 99, "F 2p": 1}, "shares_of_the_highest_filled_state_percent": {"F 2p": 61, "Gd 4f": 37, "the rest": 2}, "shares_of_the_lowest_empty_state_percent": {"Gd 4f": 99, "the rest": 1}}, "structure": {"cell": {"a": 3.993, "c": 31.982}, "sites": [["Na", "3a", 0, 0, 0], ["Gd", "6c", 0, 0, 0.4301], ["F", "3b", 0, 0, 0.5], ["F", "6c", 0, 0, 0.0794], ["F", "6c", 0, 0, 0.2217], ["F", "6c", 0, 0, 0.3624]], "relaxed_in": "r²SCAN", "starting_structure": "a calculated one, made by putting other elements into a structure from the Materials Project or the Crystallography Open Database and relaxing it with the learned potential PET-OMat"}, "ground_state": {"method": "r²SCAN", "program": "our DFT code", "energy_above_hull_meV_per_atom": 78, "magnetic_order": "antiferromagnetic", "kind_of_order_is_decided_in_this_method": false}, "notes_on_the_results": {"notes": ["The remaining notes are on the crystal's structure and ground state.", "The magnetic order is undecided, since the lowest states are too close to rank with confidence.", "The gap depends on the order: in r²SCAN and on the same k-points, another state, with a net moment of 14.0 μB per formula unit, has a gap that is 0.15 eV narrower."]}, "run_times": {"this_property": ["Our DFT code, r²SCAN single point with density of states (10 atoms, 7×7×7 k-mesh, 16×16×16 k-mesh for the density of states, spin-polarised): 99 s on 16 vCPUs (Intel Xeon)."]}}